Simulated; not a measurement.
{"formula": "Fe2IrGa", "space_group": "F-43m", "property": "optical response and colour of a metal", "method": {"name": "r²SCAN", "program": "dft", "known_error": "In our tests on 21 metals, its reflectance near 633 nm missed the measured one by 4 percentage points in the median, but by 19 to 28 in copper, TiN and AuAl₂, and in an earlier test by 38 in VN."}, "notes": ["The spectrum is that of independent particles, without local fields or spin–orbit coupling. The free electrons' damping isn't calculated, but taken as 0.1 eV. The transitions between bands are smeared by 0.1 eV, and their lifetimes, which would smooth peaks and dips, are left out.", "A reflectance is a flat surface's at normal incidence, and the colour is that of its mirror reflection in daylight. They and ε are means over polarisations. The film is free-standing and has that mean ε, and the sunlight is AM1.5G. The sphere is far smaller than the wavelength, and a value for a range is a mean over photon energy. The dip is the lowest clear local minimum from 390 to 750 nm, and its place is only rough.", "These are the figures of the magnetic order that is given, and can change much with that order. The plasma energy and colour can be far off if the moments are false.", "The lowest plasmon is taken as the first energy at which ε₁ rises through zero with an ε₂ under 2, or under 5 if that zero is sharp. The strongest peak of energy loss can lie far higher. Over 8 eV ε₁ often grazes zero, so the plasmon can be many eV wide, and another zero could have counted. Its energy hasn't been tested against measurement.", "The remaining notes are on the crystal's structure and ground state.", "r²SCAN puts the magnetic metals Cr, Fe and Co too low in energy beside many of their compounds, so one that has been made can seem unstable, most of all where that element is among its competing phases.", "r²SCAN can give a metal moments that are too large, or that the real one lacks, and can choose the wrong order."], "structure": {"cell": {"a": 5.919}, "sites": [["Fe", "4a", 0, 0, 0], ["Fe", "4c", 0.25, 0.25, 0.25], ["Ir", "4b", 0.5, 0.5, 0.5], ["Ga", "4d", 0.75, 0.75, 0.75]], "relaxed_in": "r²SCAN", "starting_structure": "a calculated one from the Open Quantum Materials Database"}, "values": {"unscreened_plasma_energy_of_free_electrons_eV": 5.67, "lowest_plasmon_eV": 9.66, "interband_onset_eV": null, "reflectance_percent": {"450 nm": 40, "550 nm": 60, "633 nm": 64, "650 nm": 64}, "permittivity_at_633_nm": {"ε1": -6.7, "ε2": 29}, "dip_in_reflectance": {"wavelength_nm": 440, "reflectance_percent": 39}, "interband_ε2": {"0.5 eV": 32, "0.75 eV": 22, "1 eV": 15, "1.25 eV": 10, "1.5 eV": 18, "2 eV": 26, "3 eV": 20, "5 eV": 9.0}, "plasmonic_quality_−ε1/ε2_at_633_nm": 0.23, "colour_CIELAB": {"L*": 81, "a*": -3, "b*": 16, "C*": 16}, "sunlight_absorbed_by_an_opaque_piece_percent": 41, "daylight_through_a_10_nm_film_percent": 22, "absorption_of_a_small_sphere_in_water_um2_per_um3": {"400 to 700 nm": 14, "700 to 1350 nm": 5.8}, "mean_interband_ε2_from_800_to_2500_nm": 18}, "ground_state": {"method": "r²SCAN", "program": "dft", "energy_above_hull_meV_per_atom": 22, "magnetic_order": "ferromagnetic"}, "notes_on_the_results": {"notes": ["The mean ε₁ first rises through zero at 1.26 eV, but with an ε₂ of 12 that is too damped to count as a plasmon. The lowest zero that is sharp, or has little loss, is the plasmon at 9.66 eV.", "Up to 8 eV, the mean ε₂ of the transitions between bands has local peaks of 37 at 1.8 eV and 22 at 3.1 eV. It is already over 1 at 0.3 eV, the lowest energy that is looked at, so no onset is given. A clear window, in which it stays under 1 just above the plasmon, is looked for only where the plasmon lies under 5 eV.", "Between 0.5 and 5 eV, a small sphere of it in water absorbs with its most prominent peak at 2.63 eV, where its cross-section for each volume is 24 μm² per μm³ and ε is −0.87 + 11i. By 5 eV that cross-section has risen further, to 54. The sphere's plasmon needs ε₁ near −3.5 and a small ε₂."]}, "run_times": {"this_property": ["r²SCAN single point with independent-particle optics (4 atoms, 16×16×16 k-mesh, 69 bands, k·p interpolation between the k-points, spin-polarised): 98 s on 4 vCPUs (AMD EPYC)."]}}